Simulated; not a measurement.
{"material": "amorphous Ge₃₆Te₃₉S₂₅", "nominal_atomic_percent": {"Ge": 36.0, "S": 25.0, "Te": 39.0}, "how_its_cells_were_made": "A learned potential (a NEP) cooled 6 melts of about 100 atoms (starting temperature 1200 K) at 0.7 K/ps, under 0.3 GPa, and another, PET-MAD, annealed them. VASP, in r²SCAN+rVV10 without spin, then relaxed each glass's atoms and volume at 0 K. The melts were cooled under a load, which was chosen to bring six trial glasses near their measured densities. So fast a quench leaves more disorder than a real glass has, and the composition may really crystallise or unmix.", "cells": 6, "density": {"method": "The volume that VASP's r²SCAN+rVV10 gave after the learned potential's quench.", "known_error": "It was about 4% under the measured density in 32 chalcogenide glasses and films.", "g_per_cm3": 4.55}, "thermal_conductivity": {"method": "Calculated by the harmonic theory of Allen and Feldman, in r²SCAN+rVV10 without spin, by our plane-wave PAW DFT code. That relaxed each cell's atoms again at its volume, to 0.003 eV/Å, and found its force constants by perturbation theory, at 300 eV and Γ. They were interpolated to 4×4×4 wavevectors, with the long-ranged forces of the Born charges. Those forces are left out in cells 3 and 5, and the levels there are smeared by 0.05 eV. A mode's diffusivity sums its couplings to the others by the heat flux, and we gave that sum's delta function a Gaussian's standard deviation of 0.41 to 0.42 meV, which is four spacings of the lower half of the modes. The modes have Bose–Einstein statistics, and the structure is frozen at every temperature. Anharmonicity, the long free paths of sound waves, any electrons' heat and a film's interfaces are left out.", "known_error": "It usually reads low, and it failed its check on changes. For about 35 chalcogenide glasses and films at room temperature, it gave a median of about 0.75 of the measured value, and 0.6 to 1.15 for eight in ten. Most bulk selenides read about 0.7, as did Ge₂Sb₂Te₅, the best-measured film, while one laboratory's films and two Te-rich glasses mostly read high. It followed the changes among bulk Ge–Ga–Se glasses, but among like tellurides it did worse than assuming none. Other temperatures are unchecked, and many such glasses soften or crystallise below 600 K.", "numerical_tests": "In tests on about ten chalcogenide cells, another k-point moved the value at 300 K by up to 4%, and the recommended 500 eV by about 1% at most. Leaving out the Born charges' forces lowered it by 2 to 6%. VASP's force constants, with our own sum, gave 7% more in one cell. Twice the atoms moved GeSe₂'s by −1 ± 3%.", "cautions": ["Some of these results are doubtful; see the notes after them."], "at_300_k_w_per_m_k": 0.143, "its_standard_error_over_the_cells": 0.005, "by_cell_at_300_k_w_per_m_k": {"1": 0.156, "2": 0.161, "3": 0.128, "4": 0.136, "5": 0.14, "6": 0.136}, "thermal_diffusivity_at_300_k_mm2_per_s": 0.112, "by_temperature_w_per_m_k": {"100 K": 0.129, "150 K": 0.137, "200 K": 0.14, "250 K": 0.142, "300 K": 0.143, "400 K": 0.144, "500 K": 0.144, "600 K": 0.145}, "notes_on_the_results": {"cautions": ["In cell 3, some interpolated modes away from Γ are imaginary, and are left out.", "Cell 3: Its response to a field was very uneven, or off by over 10% by the program's estimate, so it was run again without the field."]}}, "minimum_thermal_conductivity": {"method": "Cahill and Pohl's formula, for comparison, with the speeds of sound from Voigt's averages of VASP's r²SCAN+rVV10 elastic constants. For those a learned potential proposed how the ions follow a strain.", "known_error": "It reads high. For about 35 chalcogenides, the value at 300 K was a median 1.3 times the measured one, and 1.1 to 2.1 for eight in ten. Such cells' Young's moduli average about 14% under the measured ones, so the speeds are probably a little low.", "longitudinal_and_transverse_speeds_km_per_s": [2.51, 1.41], "at_300_k_w_per_m_k": 0.3, "at_high_temperature_w_per_m_k": 0.3}, "thermodynamics": {"method": "Our harmonic sums over the same r²SCAN+rVV10 modes of our DFT code, at constant volume.", "known_error": "They weren't checked against measurements. They leave out anharmonicity, expansion, the glass transition and the configurational entropy.", "heat_capacity_j_per_g_k": {"100 K": 0.201, "150 K": 0.24, "200 K": 0.26, "250 K": 0.272, "300 K": 0.279, "400 K": 0.286, "500 K": 0.29, "600 K": 0.292}, "vibrational_entropy_at_300_k_j_per_k_and_mole_of_atoms": 40.3, "zero_point_energy_mev_per_atom": 28.6}, "vibrations": {"method": "Our sums over the same harmonic r²SCAN+rVV10 modes and Allen–Feldman diffusivities of our DFT code, with the cells pooled. A participation ratio is 1 where all atoms share a mode's energy equally.", "known_error": "They weren't checked against measurements. In four cells of various glasses, VASP's wavenumbers agreed within about 5 cm⁻¹ (root mean square). So small a cell describes the lowest band poorly, and overstates a localised mode's participation ratio.", "columns": ["per cent of the modes", "their mean diffusivity in mm²/s", "per cent of the conductivity at 300 K", "their mean participation ratio at Γ", "per cent of the infrared intensity at Γ, by the Born charges of cells 1, 2, 4 and 6"], "by_wavenumber_per_cm": {"0 to 50": [15.8, 0.293, 43.8, 0.34, 3.2], "50 to 100": [25.6, 0.155, 37.4, 0.4, 7.7], "100 to 150": [16.4, 0.071, 10.8, 0.25, 12.7], "150 to 200": [13.4, 0.031, 3.7, 0.16, 9.4], "200 to 250": [10.9, 0.023, 2.2, 0.1, 11.1], "250 to 300": [2.9, 0.007, 0.2, 0.04, 8.1], "300 to 350": [6.0, 0.017, 0.8, 0.07, 22.0], "350 to 400": [7.5, 0.02, 1.1, 0.08, 22.6], "400 to 450": [1.6, 0.007, 0.1, 0.05, 3.1]}}, "dielectric_response": {"method": "Perturbation theory in r²SCAN+rVV10 by our DFT code, on one shifted k-point, with the ions' part from the harmonic modes at Γ. One soft mode can dominate that part in a cell, so these are medians over cells 1, 2, 4 and 6.", "known_error": "These weren't checked against measurements, and defect levels in a quenched cell's gap can inflate them. In 99 chalcogenide cells the electronic constant was a median 6% above that of a method in VASP, and the static one 9%. In cells 1, 2, 4 and 6, the program warned that the k-points may be too few for this response.", "electronic_dielectric_constant": 11.1, "static_dielectric_constant": 21.3, "mean_born_charges_e": {"Ge": 2.27, "S": -2.0, "Te": -0.84}}, "run_times": ["r²SCAN+rVV10 relaxation, perturbation theory with a field and Allen–Feldman sums in our DFT code, 5 runs (100 atoms): 744 to 1,153 s each on 16 vCPUs (AMD EPYC).", "r²SCAN+rVV10 relaxation, perturbation theory and Allen–Feldman sums in our DFT code, 2 runs (100 atoms): 700 to 770 s each on 16 vCPUs (AMD EPYC)."]}